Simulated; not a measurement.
{"formula": "CsAuI3", "space_group": "I4/mmm", "property": "an insulator's gap by GW with its levels iterated, and r²SCAN's screening held", "method": {"name": "evGW₀, starting from the crystal as relaxed in r²SCAN+rVV10", "program": "VASP 6.6.1; our DFT code", "as_run": ["evGW₀, by VASP on top of our DFT code's G₀W₀, on the structure that r²SCAN+rVV10 relaxed in our DFT code, without spin–orbit coupling or phonons. The levels in G are iterated, while the orbitals and the screening stay r²SCAN's."], "by_quantity": ["band gap, least direct gap: evGW₀"], "in_general": "The quasiparticle levels are put back into the Green's function until they reproduce themselves, while the orbitals and the screening stay r²SCAN's. That suits s and p semiconductors, and fails where r²SCAN's bands are poor. Spin–orbit coupling and phonons are left out. On nine simple solids it missed measured gaps, with phonons' effect removed, by 0.1 eV on average and 0.4 at worst. Our DFT code calculates the first step and VASP the further cycles. Our own scripts extrapolate the first step in plane waves and k-points, add the cycles' change, and interpolate onto denser bands."}, "notes": ["evGW₀, by VASP on top of our DFT code's G₀W₀, on the structure that r²SCAN+rVV10 relaxed in our DFT code, without spin–orbit coupling or phonons. The levels in G are iterated, while the orbitals and the screening stay r²SCAN's."], "structure": {"cell": {"a": 8.216, "c": 11.992}, "sites": [["Cs", "4d", 0, 0.5, 0.25], ["Au", "2a", 0, 0, 0], ["Au", "2b", 0, 0, 0.5], ["I", "4e", 0, 0, 0.2183], ["I", "8h", 0.2689, 0.2689, 0]], "relaxed_in": "r²SCAN+rVV10", "starting_structure": "a measured one from the Crystallography Open Database"}, "values": {"band_gap_by_evGW₀_in_eV": 1.14, "least_direct_gap_by_evGW₀_in_eV": 1.16}, "notes_on_the_results": {"notes": ["Band gap by evGW₀: 1.14 eV, indirect, from a point near k = (0.4, 0, 0) to the zone-boundary point k = (0.5, 0, 0.5). At their nearest, the two edges' k-points lie 0.27 Å⁻¹ apart. The least direct gap is 1.16 eV, at a point near k = (0.45, 0, 0). Other k-points, in another valley or along a flat band, lie so near an edge in energy that whether the gap is direct is too close to tell. Taken at face value, the conduction band is about as high at a point near k = (0.49, 0, 0.01) as at the zone-boundary point k = (0.5, 0, 0.5). Here k is in the reciprocal axes of the conventional cell.", "Between the two edge states r²SCAN gives a gap of 0.55 eV, one step of GW from it gives 0.89 and evGW₀ gives 1.14.", "One step keeps only the share Z of the correction, 0.72 at the top and 0.72 at the bottom, and iterating the levels restores part of the rest.", "Convergence: the first step is our DFT code's, extrapolated in its k-mesh and basis, with a remainder that is fitted to higher cutoffs in small cells. What the cycles add to it is VASP's, on 4 k-points with the screening cut off at 100 eV. The numerical error is about ±0.18 eV, its largest part from the first step's extrapolations."], "on_the_method": {"caveats": ["The numerical error is about ±0.18 eV, its largest part from the first step's extrapolations."], "uncertainty_of_the_calculation": {"band gap": "0.18 eV"}}}, "run_times": {"this_calculation": ["Our DFT code, G₀W₀@r²SCAN quasiparticle energies with their ground state, 3 runs (10 atoms): from 17 s (16 k-points, 998 bands, 100 eV screening cutoff) to 54 s (1 k-point, 3,932 bands, 260 eV screening cutoff) on 16 vCPUs (AMD EPYC), summing to 89 s.", "Our DFT code, G₀W₀@r²SCAN quasiparticle energies with their ground state, 3 runs (10 atoms, 1 k-point): from 16 s (998 bands, 100 eV screening cutoff) to 93 s (2,027 bands, 165 eV screening cutoff) on 4 vCPUs (Intel Xeon), summing to 2.7 min.", "Our DFT code, G₀W₀@r²SCAN quasiparticle energies with their ground state, 2 runs (10 atoms, 998 bands, 100 eV screening cutoff): 31 s (4×4×4 k-mesh) and 63 s (128 k-points) on 60 vCPUs (AMD EPYC).", "Our DFT code, r²SCAN+rVV10 single point with band energies, 3 runs (10 atoms, 75 k-points): from 9 s (bands at 6 k-points) to 17 s (bands at 11 k-points) on 4 vCPUs, summing to 38 s.", "Our DFT code, r²SCAN single point, 2 runs (10 atoms): 11 s (3×3×3 k-mesh) and 21 s (5×5×5 k-mesh) on 4 vCPUs.", "Our DFT code, r²SCAN single point with band energies (10 atoms, 75 k-points, bands at 60 k-points): 8 s on 16 vCPUs (AMD EPYC).", "Our DFT code, r²SCAN single point with band energies, 5 runs (10 atoms, 75 k-points): from 11 s (bands at 5 k-points) to 23 s (bands at 33 k-points) on 4 vCPUs (Intel Xeon), summing to 83 s.", "Our DFT code, r²SCAN+SOC single point with band energies, 2 runs (10 atoms, 75 k-points): 16 s (bands at 9 k-points) and 40 s (with a search for the band edges over many further k-points) on 16 vCPUs (AMD EPYC)."]}}